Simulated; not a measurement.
{"material": "amorphous Ga₂O₃", "defect": "interstitial Mg", "method": "These results are calculated by density functional theory, in the hybrid HSE06 unless a key names another functional. The film is modelled by 6 periodic cells, with no surface, which were chosen from 8 for a low energy and a wide gap. First the learned potential PET-MAD-S 1.6 quenched them from the melt at about 50 K/ps, with springs to keep hot anions from pairing. r²SCAN then aged each by keeping whichever of over 100 local disturbances lowered it, and r²SCAN+rVV10 relaxed it to zero stress. Plain r²SCAN then relaxed its atoms once more. Each site is a random hollow of a cell. The film only relaxes about the defect, and isn't melted or annealed with it, so an impurity that was there during growth may be bonded otherwise. The search can move the defect by a bond or more, and to another place at each charge. Our plane-wave PAW DFT code relaxed each charge at fixed volume and spin, first in r²SCAN (500 eV) from distorted starts and from the neighbouring charges' structures, and then in HSE06 (450 eV) from the best of those, at the k-point (¼, ¼, ¼), with Γ too for the band edges. Spin–orbit coupling and zero-point motion are left out. Charged cells have Kumagai and Oba's correction, and vertical levels that of Gake et al., both in our own code, with the film's dielectric constants from perturbation theory in r²SCAN, at Γ in one to three of its cells.", "known_error": "In our tests, mostly on vacancies, H and main-group guests in oxides and nitrides, a site's thermodynamic level in HSE06 moved by 0.05 eV in VASP at the same structures (root mean square), by 0.2 in a cell four times as large, and by 0.2 with 60% more starts, which moved a mean of six sites by 0.1. Most hardly moved, and a few by 1 eV or more. Those starts moved HSE06's vertical levels by 0.4 eV, and formation energies in both HSE06 and r²SCAN by 0.2, apart from two sites in Si₃N₄. Where we compared them, HSE06's gaps of such cells lay from about 1.5 eV under measured ones (SiO₂ and AlN) to about 1 over (Nb₂O₅), so whether a level near an edge is in a real film's gap isn't settled.", "check_against_measurements": "In HSE06, eleven vertical levels in amorphous oxides were 0.9 eV from measured absorption, photoemission and detrapping energies (root mean square), which misses our bar of 0.6, though an absorption also has the attraction that these leave out. The error in a change was 1.2 eV, against 2.1 for predicting none. HSE06's thermodynamic levels in two silicate glasses failed against redox potentials in melts: under 80% of pairs were in order, and changes were worse than predicting none. A melt compensates each charge and these cells don't, and the errors follow the defect's charge, by about 1 eV for each unit.", "definitions": "A level is the Fermi level at which two relaxed charges are equal in energy, whatever barrier lies between them. A vertical level keeps the atoms of its first charge, and has no attraction between electron and hole. Each method's edges are its own highest filled and lowest empty levels of the same cell with nothing added. They can be tail states, and they and the film's own traps can lie on the miscoordinated atoms that a fast quench leaves. U is the level at which a charge gains an electron less that at which it loses one. It is given only at sites where every carrier is on or beside the defect, and the spin on the Mg changes in both steps with no bond between anions made or broken, so its mean needn't be the difference of the mean levels. A carrier counts as spread if under about half of it lies in a sphere of 15 atoms' volume. So small a cell can't hold a shallow, hydrogen-like state. A state with no unpaired electron is spin-restricted. Each method has its own state of each charge, which is the lowest that it found, except that one with a spread carrier has to be 0.7 eV lower to count, and one with a carrier trapped elsewhere 0.5 eV. Charges that weren't tried can be lower, as the film itself can trap further carriers. A bond is any contact within 0.45 Å of the covalent radii's sum that no third atom bridges at over 80°. Formation energies have the Fermi level at the method's own valence edge, and exchange atoms with hcp Mg. They leave out what the glass itself gained, where undoing the defect shows a gain. If the Mg held all the change, its formal valence would be the charge.", "charges_tried": ["+2", "+1", "0"], "sites": 6, "levels": [{"charges": "+2/+1", "above_valence_edge_in_hse06_ev": {"mean": 3.85, "standard_deviation": 0.16, "sites": 2}, "below_conduction_edge_in_hse06_ev": {"mean": -0.05, "standard_deviation": 0.26, "sites": 2}, "above_valence_edge_by_site_in_hse06_ev": [3.73, 3.96, null, null, null, null], "above_valence_edge_where_all_carriers_are_on_or_beside_the_defect_in_hse06_ev": {"mean": 3.73, "sites": 1}, "above_valence_edge_in_r2scan_ev": {"mean": 2.79, "sites": 1}, "notes_on_hse06": ["At 4 of the 6 sites there is no value, as a carrier is spread over the cell at charge +1.", "At 1 of the 6 sites the spin changes on the atoms beside the Mg, and hardly on the Mg itself.", "At 1 of the 6 sites it lies above the conduction edge, so charge +1 is at best metastable.", "At 1 of the 6 sites a carrier lies mainly on the film's atoms beyond the defect's first neighbours at charge +1, in a trap that the film has anyway or that the defect made."]}, {"charges": "+1/0", "above_valence_edge_in_hse06_ev": {"mean": 3.31, "standard_deviation": 0.15, "sites": 2}, "below_conduction_edge_in_hse06_ev": {"mean": 0.48, "standard_deviation": 0.26, "sites": 2}, "above_valence_edge_by_site_in_hse06_ev": [3.2, 3.42, null, null, null, null], "above_valence_edge_where_all_carriers_are_on_or_beside_the_defect_in_hse06_ev": {"mean": 3.2, "sites": 1}, "above_valence_edge_in_r2scan_ev": {"mean": 2.43, "sites": 1}, "notes_on_hse06": ["At 4 of the 6 sites there is no value, as a carrier is spread over the cell at charge +1.", "At 1 of the 6 sites the spin changes on the atoms beside the Mg, and hardly on the Mg itself.", "At 1 of the 6 sites a carrier lies mainly on the film's atoms beyond the defect's first neighbours at charge +1 and 0, in a trap that the film has anyway or that the defect made."]}, {"charges": "+2/0", "above_valence_edge_in_hse06_ev": {"mean": 3.7, "standard_deviation": 0.19, "sites": 6}, "below_conduction_edge_in_hse06_ev": {"mean": 0.05, "standard_deviation": 0.23, "sites": 6}, "above_valence_edge_by_site_in_hse06_ev": [3.47, 3.69, 3.82, 3.91, 3.85, 3.48], "above_valence_edge_where_all_carriers_are_on_or_beside_the_defect_in_hse06_ev": {"mean": 3.64, "standard_deviation": 0.25, "sites": 2}, "above_valence_edge_in_r2scan_ev": {"mean": 2.8, "standard_deviation": 0.18, "sites": 6}, "notes_on_hse06": ["At 4 of the 6 sites a carrier lies mainly on the film's atoms beyond the defect's first neighbours at charge 0, in a trap that the film has anyway or that the defect made.", "At 3 of the 6 sites it lies above the conduction edge, so charge 0 is at best metastable."]}], "vertical_levels": [{"from_charge": "+1", "to_charge": "+2", "above_valence_edge_in_hse06_ev": {"mean": 2.03, "sites": 1}, "below_conduction_edge_in_hse06_ev": {"mean": 1.84, "sites": 1}, "above_valence_edge_by_site_in_hse06_ev": [2.03, null, null, null, null, null], "notes_on_hse06": ["At 5 of the 6 sites there is no value, as a carrier lay away from the defect, the orbital nearest the gap wasn't the defect's, the changed state wasn't found on it, or a calculation failed. The mean leaves such sites out."]}, {"from_charge": "0", "to_charge": "+1", "above_valence_edge_in_hse06_ev": {"mean": 1.57, "standard_deviation": 0.33, "sites": 2}, "below_conduction_edge_in_hse06_ev": {"mean": 2.25, "standard_deviation": 0.28, "sites": 2}, "above_valence_edge_by_site_in_hse06_ev": [1.81, null, 1.34, null, null, null], "notes_on_hse06": ["At 4 of the 6 sites there is no value, as a carrier lay away from the defect, the orbital nearest the gap wasn't the defect's, the changed state wasn't found on it, or a calculation failed. The mean leaves such sites out."]}], "states_in_hse06": [{"charge": "+2", "sites_where_it_is_the_lowest_of_the_charges_tried_somewhere_in_the_gap": 6, "sites_by_unpaired_electrons": {"0": 6}, "bonds_of_the_added_Mg": {"O": {"mean_number": 4.8, "mean_length_angstrom": 2.09}}, "formation_energy_in_r2scan_ev": {"mean": -6.42, "standard_deviation": 1.01, "sites": 6}}, {"charge": "+1", "sites_by_where_its_carriers_lie": {"some spread over the cell": 4, "on or beside the defect": 1, "some trapped elsewhere in the film": 1}, "sites_where_it_is_the_lowest_of_the_charges_tried_somewhere_in_the_gap": 0, "sites_by_unpaired_electrons": {"1": 2}, "sites_by_element_with_most_spin": {"Ga": 2}, "the_guests_spin_and_bonds_are_of": "the 1 of these sites with no carrier elsewhere", "spin_on_the_added_Mg_where_the_state_has_unpaired_electrons": {"mean": 0.0, "sites": 1}, "bonds_of_the_added_Mg": {"O": {"mean_number": 5.0, "mean_length_angstrom": 2.04}}, "formation_energy_in_r2scan_ev": {"mean": -2.02, "sites": 1}}, {"charge": "0", "sites_by_where_its_carriers_lie": {"some trapped elsewhere in the film": 4, "on or beside the defect": 2}, "sites_where_it_is_the_lowest_of_the_charges_tried_somewhere_in_the_gap": 3, "sites_by_unpaired_electrons": {"0": 6}, "the_guests_spin_and_bonds_are_of": "the 2 of these sites with no carrier elsewhere", "bonds_of_the_added_Mg": {"O": {"mean_number": 4.0, "mean_length_angstrom": 1.95}, "Ga": {"mean_number": 0.5, "mean_length_angstrom": 2.61}}, "formation_energy_in_r2scan_ev": {"mean": -0.82, "standard_deviation": 1.08, "sites": 6}}], "film": {"cells": 6, "atoms_in_a_cell": {"Ga": 42, "O": 63}, "atoms_of_all_its_cells_by_number_of_bonds_in_r2scan": {"Ga": {"4": 111, "5": 120, "6": 21}, "O": {"2": 10, "3": 322, "4": 46}}, "density_in_r2scan_rvv10_g_per_cm3": 5.35, "static_dielectric_constant_in_r2scan": 11.3, "electronic_dielectric_constant_in_r2scan": 3.55, "gap_in_hse06_ev": 3.75, "gap_in_r2scan_ev": 2.55, "cells_found_to_trap_one_hole_stably_with_nothing_added_in_hse06": "6 of 6", "level_of_that_hole_above_valence_edge_in_hse06_ev": {"mean": 0.84, "standard_deviation": 0.19, "sites": 6}, "cells_found_to_trap_one_electron_stably_with_nothing_added_in_hse06": "0 of 6"}, "run_times": ["a batch of r²SCAN relaxations in our DFT code, 73 runs (105 to 106 atoms): 14 to 632 s each on 16 vCPUs (AMD EPYC).", "a batch of r²SCAN single points in our DFT code, 6 runs (105 atoms): 9 to 13 s each on 16 vCPUs (AMD EPYC).", "a batch of HSE06 relaxations in our DFT code, 32 runs (105 to 106 atoms): 63 to 837 s each on 16 vCPUs (AMD EPYC).", "a batch of HSE06 single points in our DFT code, 8 runs (105 to 106 atoms): 29 to 317 s each on 16 vCPUs (AMD EPYC)."]}